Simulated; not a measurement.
{"formula": "Ru2B3", "space_group": "P6_3/mmc", "property": "shifts of the vibrations at Γ with pressure", "method": {"name": "harmonic modes at Γ, from force constants by perturbation theory in r²SCAN, in cells with 2% less and more volume, with the shape and atoms relaxed", "program": "The DFT code, with our own scripts for the modes and their slopes", "known_error": "In our only test on a metal, Sb, the slope was nearly twice the measured one, while in 14 insulators without moments, half of 62 measured slopes, all under 10 cm⁻¹ per GPa, were met within 0.4."}, "notes": ["A Grüneisen parameter is −d ln ν/d ln V, and a slope is that times the frequency over the bulk modulus, both at zero pressure and 0 K.", "In our tests, two codes' Grüneisen parameters differed by up to 0.15 for lines above 170 cm⁻¹, and mostly by up to 0.4 for those from 90 to 150, and none under 90 was compared. For a line near 90 cm⁻¹ that pressure softens fast, they were −5.9 and −4.4.", "The k-points can move a metal's low modes far: in our tests a denser mesh raised one by half in one metal, and made a large imaginary one real in another."], "caution": "Some of these results are doubtful; see the notes after them.", "structure": {"cell": {"a": 2.91, "c": 12.758}, "sites": [["Ru", "4f", "1/3", "2/3", 0.6399], ["B", "2c", "1/3", "2/3", 0.25], ["B", "4f", "1/3", "2/3", 0.0309]], "relaxed_in": "r²SCAN", "starting_structure": "a measured one from the Crystallography Open Database"}, "values": {"highest_mode_slope_cm-1_per_GPa": 3.2, "highest_mode_gruneisen_parameter": 1.38, "least_gruneisen_parameter_of_modes_from_50_cm-1": 1.1, "modes": [{"frequency_cm-1": 123, "symmetry": "E2u", "allowed_in": "neither Raman nor infrared", "gruneisen_parameter": 1.5, "slope_cm-1_per_GPa": 0.6, "kinetic_energy_and_motion": "Ru 87%"}, {"frequency_cm-1": 124, "symmetry": "E2g", "allowed_in": "Raman", "gruneisen_parameter": 1.1, "slope_cm-1_per_GPa": 0.4, "kinetic_energy_and_motion": "Ru 92%"}, {"frequency_cm-1": 190, "symmetry": "E1g", "allowed_in": "Raman", "gruneisen_parameter": 1.28, "slope_cm-1_per_GPa": 0.8, "kinetic_energy_and_motion": "Ru 99%"}, {"frequency_cm-1": 227, "symmetry": "B1g", "allowed_in": "neither Raman nor infrared", "gruneisen_parameter": 1.15, "slope_cm-1_per_GPa": 0.8, "kinetic_energy_and_motion": "Ru 97%"}, {"frequency_cm-1": 230, "symmetry": "B2u", "allowed_in": "neither Raman nor infrared", "gruneisen_parameter": 1.44, "slope_cm-1_per_GPa": 1.1, "kinetic_energy_and_motion": "Ru 90%"}, {"frequency_cm-1": 314, "symmetry": "A1g", "allowed_in": "Raman", "gruneisen_parameter": 1.33, "slope_cm-1_per_GPa": 1.4, "kinetic_energy_and_motion": "Ru 100%"}, {"frequency_cm-1": 431, "symmetry": "E1u", "allowed_in": "infrared", "gruneisen_parameter": 1.43, "slope_cm-1_per_GPa": 2.0, "kinetic_energy_and_motion": "B 97%"}, {"frequency_cm-1": 463, "symmetry": "E2u", "allowed_in": "neither Raman nor infrared", "gruneisen_parameter": 1.2, "slope_cm-1_per_GPa": 1.8, "kinetic_energy_and_motion": "B 87%"}, {"frequency_cm-1": 518, "symmetry": "E2g", "allowed_in": "Raman", "gruneisen_parameter": 1.82, "slope_cm-1_per_GPa": 3.0, "kinetic_energy_and_motion": "B 94%"}, {"frequency_cm-1": 543, "symmetry": "E1u", "allowed_in": "infrared", "gruneisen_parameter": 1.59, "slope_cm-1_per_GPa": 2.8, "kinetic_energy_and_motion": "B 89%"}, {"frequency_cm-1": 566, "symmetry": "A2u", "allowed_in": "infrared", "gruneisen_parameter": 2.15, "slope_cm-1_per_GPa": 4.0, "kinetic_energy_and_motion": "B 91%"}, {"frequency_cm-1": 578, "symmetry": "B1g", "allowed_in": "neither Raman nor infrared", "gruneisen_parameter": 2.18, "slope_cm-1_per_GPa": 4.1, "kinetic_energy_and_motion": "B 97%"}, {"frequency_cm-1": 680, "symmetry": "E1g", "allowed_in": "Raman", "gruneisen_parameter": 1.75, "slope_cm-1_per_GPa": 3.8, "kinetic_energy_and_motion": "B 99%; stretches B–B"}, {"frequency_cm-1": 683, "symmetry": "E2g", "allowed_in": "Raman", "gruneisen_parameter": 1.74, "slope_cm-1_per_GPa": 3.9, "kinetic_energy_and_motion": "B 98%; stretches B–B"}, {"frequency_cm-1": 694, "symmetry": "A2u", "allowed_in": "infrared", "gruneisen_parameter": 1.34, "slope_cm-1_per_GPa": 3.0, "kinetic_energy_and_motion": "B 95%"}, {"frequency_cm-1": 694, "symmetry": "B2u", "allowed_in": "neither Raman nor infrared", "gruneisen_parameter": 1.37, "slope_cm-1_per_GPa": 3.1, "kinetic_energy_and_motion": "B 90%"}, {"frequency_cm-1": 717, "symmetry": "A1g", "allowed_in": "Raman", "gruneisen_parameter": 1.26, "slope_cm-1_per_GPa": 2.9, "kinetic_energy_and_motion": "B 100%; stretches B–B"}, {"frequency_cm-1": 723, "symmetry": "B1g", "allowed_in": "neither Raman nor infrared", "gruneisen_parameter": 1.38, "slope_cm-1_per_GPa": 3.2, "kinetic_energy_and_motion": "B 100%; stretches B–B"}], "bulk_modulus_GPa": 309, "percent_change_of_axes_for_1_percent_of_volume": {"a": 0.39, "c": 0.22}}, "ground_state": {"method": "r²SCAN", "program": "dft", "energy_above_hull_meV_per_atom": 0, "magnetic_order": "none"}, "notes_on_the_results": {"notes": ["If it's really a metal, free electrons largely hide the infrared lines.", "A separate calculation of its harmonic spectrum, by frozen waves, found no imaginary mode at its own wavevectors."]}, "run_times": {"this_property": ["r²SCAN relaxation in a fixed cell, 5 runs (10 atoms, 1,156 k-points): from 6 s (3 steps) to 8 s (4 steps) on 16 vCPUs, summing to 34 s.", "r²SCAN DFPT Γ-point phonons with their ground state, 3 runs (10 atoms, 1,156 k-points): 1.9 to 2.9 min each on 16 vCPUs (AMD EPYC), summing to 7.7 min.", "Together these used 2.2 vCPU-hours."]}}